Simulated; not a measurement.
{"formula": "Fe2MnAl", "space_group": "I4mm", "property": "magnetic moments under pressure", "method": {"name": "r²SCAN, from cells of slightly less and more volume with the shape and atoms relaxed, at 0 K", "program": "dft", "known_error": "In our tests of r²SCAN on three strongly magnetic metals, the net moment's fall with pressure was within 12% of the measured one in two of them, but three times too small in YFe₂, and in 29 crystals whose d ln m/d ln V was 1 or more, another meta-GGA found no magnetic order in half, and typically differed by a factor of two in the rest."}, "notes": ["The remaining notes are on the crystal's structure and ground state.", "r²SCAN puts the magnetic metals Cr, Fe and Co too low in energy beside many of their compounds, so one that has been made can seem unstable, most of all where that element is among its competing phases.", "A non-collinear magnetic order, of which none was calculated, may be lower.", "r²SCAN can give a metal moments that are too large, or that the real one lacks, and can choose the wrong order."], "caution": "Some of these results are doubtful; see the notes after them.", "structure": {"cell": {"a": 3.622, "c": 7.716}, "sites": [["Fe", "4b", 0, 0.5, 0], ["Mn", "2a", 0, 0, 0.2472], ["Al", "2a", 0, 0, 0.7484]], "relaxed_in": "r²SCAN", "starting_structure": "a calculated one from the Materials Project"}, "values": {"log_moment_slope_with_log_volume": 1.03, "hydrostatic_bulk_modulus_GPa": 114}, "ground_state": {"method": "r²SCAN", "program": "dft", "energy_above_hull_meV_per_atom": 80, "magnetic_order": "antiferromagnetic"}, "notes_on_the_results": {"notes": ["With 2% less and more volume (steps of 0.02 in ln V), and the shape and atoms relaxed, in the same magnetic order, the pressure changes by +2.37 and −2.18 GPa, which is a bulk modulus of 114 GPa. Each 1% of volume changes a by 0.33% and c by 0.34%.", "The integral of the spin density's size, which is 2.25 μB per atom, changes by −2.10% when squeezed and by +2.03% when stretched, so d ln m/d ln V is 1.03.", "In this method a strain lowers the structure's energy, so it is mechanically unstable, and these results are for it with its symmetry kept.", "The remaining notes are on the crystal's structure and ground state.", "The crystal's structure is within 0.1 Å of space group I4/mmm.", "The crystal's relaxation began in space group Fm-3m with 4 atoms in the primitive cell, and didn't keep that symmetry.", "Another structure of this formula, one from the Materials Project in space group F-43m, lies 71 meV per atom below the crystal."]}, "run_times": {"this_property": ["r²SCAN relaxation in a fixed cell, 7 runs (8 atoms, 968 k-points, spin-polarised): from 29 s (1 step) to 76 s (3 steps) on 16 vCPUs (AMD EPYC), summing to 5.3 min."]}}